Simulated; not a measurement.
{"formula": "YZr9O20", "space_group": "P1", "property": "band gap and magnetic moments under pressure", "method": {"name": "r²SCAN, from cells of slightly less and more volume with the shape and atoms relaxed, at 0 K", "program": "dft", "known_error": "In our tests of r²SCAN on nine mostly stiff crystals without moments, the gap's dE/d ln V was on average 1.0 eV from the measured one and its dE/dP 7 meV per GPa, though a soft crystal's error per GPa can be many times that, and those tests say nothing of a magnet's slopes."}, "notes": ["The remaining notes are on the crystal's structure and ground state.", "Where the moments lie on non-metals, the gap in r²SCAN can be far narrower than a hybrid functional's.", "r²SCAN can choose the wrong magnetic order, or give one to a crystal that really has none."], "caution": "Some of these results are doubtful; see the notes after them.", "values": {"gap_slope_with_pressure_meV_per_GPa": null, "gap_slope_with_log_volume_eV": null, "least_direct_gap_slope_with_log_volume_eV": null, "log_moment_slope_with_log_volume": null, "hydrostatic_bulk_modulus_GPa": 153}, "structure": {"cell": {"a": 6.464, "b": 7.267, "c": 8.12, "alpha": 76.77, "beta": 74.65, "gamma": 72.62}, "sites": [["Y", "1a", -0.0026, 0.0008, -0.0001], ["Zr", "1a", 0.1858, 0.3116, 0.6185], ["Zr", "1a", 0.2112, 0.7898, 0.6089], ["Zr", "1a", 0.3905, 0.6051, 0.2002], ["Zr", "1a", 0.4045, 0.0936, 0.1816], ["Zr", "1a", 0.601, 0.3941, 0.7995], ["Zr", "1a", 0.6006, 0.9007, 0.7898], ["Zr", "1a", 0.7851, 0.7031, 0.4004], ["Zr", "1a", 0.8134, 0.1934, 0.3972], ["Zr", "1a", 0.9775, 0.5065, 1.0006], ["O", "1a", 0.0204, 0.6669, 0.1707], ["O", "1a", 0.0776, 0.2283, 0.1443], ["O", "1a", 0.1198, 0.0687, 0.4626], ["O", "1a", 0.2014, 0.6027, 0.4557], ["O", "1a", 0.2366, 0.4705, 0.7799], ["O", "1a", 0.284, 0.0172, 0.7378], ["O", "1a", 0.3276, 0.8816, 0.0677], ["O", "1a", 0.411, 0.4016, 0.0518], ["O", "1a", 0.36, 0.2516, 0.3768], ["O", "1a", 0.4822, 0.8139, 0.3391], ["O", "1a", 0.5268, 0.679, 0.6587], ["O", "1a", 0.5765, 0.228, 0.6266], ["O", "1a", 0.623, 0.0831, 0.9413], ["O", "1a", 0.6684, 0.6289, 0.9438], ["O", "1a", 0.6975, 0.4669, 0.2626], ["O", "1a", 0.7512, 0.0328, 0.2465], ["O", "1a", 0.8262, 0.8791, 0.553], ["O", "1a", 0.8826, 0.4208, 0.5333], ["O", "1a", 0.9184, 0.3029, 0.8509], ["O", "1a", 0.9801, 0.8017, 0.8341]], "relaxed_in": "r²SCAN", "starting_structure": "a calculated one from the Materials Project"}, "ground_state": {"method": "r²SCAN", "program": "dft", "energy_above_hull_meV_per_atom": 70, "band_gap_eV": 1.01, "magnetic_order": "ferromagnetic", "kind_of_order_is_decided_in_this_method": false}, "notes_on_the_results": {"notes": ["With 2% less and more volume (steps of 0.02 in ln V), and the shape and atoms relaxed, in the same magnetic order, the pressure changes by +3.27 and −2.83 GPa, which is a bulk modulus of 153 GPa. Each 1% of volume changes a by 0.85%, b by 0.11% and c by 0.14%, and the angles too.", "The r²SCAN gap changes by −237 meV when squeezed and by +151 meV when stretched. Those make no single slope. The squeezed side alone gives a dE/d ln V of 11.87 eV and the stretched side 7.53, and neither counts as a result.", "The least direct gap is given no slope, since the cell folds the bands of a smaller one.", "The moments are too weak for a slope, at 0.039 μB per atom. From the squeezed cell to the stretched one, the integral of the spin density's size is 0.039, 0.039 and 0.039 μB per atom.", "The remaining notes are on the crystal's structure and ground state.", "The crystal's relaxation moved far from the starting structure.", "The magnetic order is undecided, since the lowest states are too close to rank with confidence."]}, "run_times": {"this_property": ["r²SCAN relaxation in a fixed cell, 11 runs (30 atoms, 120 k-points, spin-polarised): from 69 s (3 steps) to 6.2 min (9 steps) on 16 vCPUs (AMD EPYC), summing to 49 min.", "r²SCAN single point with band energies, 3 runs (30 atoms, 120 k-points, spin-polarised): from 91 s to 99 s (both of those: bands at 78 k-points) on 16 vCPUs (AMD EPYC), summing to 4.7 min.", "Together these used 14 vCPU-hours."]}}